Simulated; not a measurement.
{"formula": "Ti4Ru5Zn", "space_group": "P4/mmm", "property": "Bader charges", "method": {"name": "r²SCAN, with Bader's analysis of the density", "program": "our DFT code", "known_error": "In our tests on over 100 crystals, our DFT code's and VASP's mean charges of an element differed by 0.01 e in the median, and by about 0.3 e at most, in perchlorates, where our DFT code's match a calculation with all the electrons."}, "notes": ["Sites are numbered by element in the order of the structure's list, and are given only where an element's atoms differ by 0.05 e or more.", "A Bader charge is not an oxidation state: in a salt it's usually smaller, and in an alloy it also counts how the atoms share the space.", "Our own script averages the atoms' charges, and gives any maximum of the density on a bond between two like atoms of a non-metal or metalloid to those atoms.", "Electrons between the atoms, as in an electride, count as an atom's unless the density has a maximum there."], "values": {"mean_charges_e": {"Ti": 1.45, "Ru": -1.21, "Zn": 0.24}, "charges_of_unlike_sites_e": {"Ru1": -1.39, "Ru2": -1.37, "Ru3": -0.95}, "mean_basin_volumes_Å3": {"Ti": 9.0, "Ru": 18.9, "Zn": 11.4}}, "structure": {"cell": {"a": 3.066, "c": 15.115}, "sites": [["Ti", "2g", 0, 0, 0.1028], ["Ti", "2g", 0, 0, 0.308], ["Ru", "1c", 0.5, 0.5, 0], ["Ru", "2h", 0.5, 0.5, 0.2004], ["Ru", "2h", 0.5, 0.5, 0.3996], ["Zn", "1b", 0, 0, 0.5]], "relaxed_in": "r²SCAN", "starting_structure": "a calculated one from the Alexandria database"}, "ground_state": {"method": "r²SCAN", "program": "our DFT code", "energy_above_hull_meV_per_atom": 2, "magnetic_order": "none"}, "run_times": {"this_property": ["Our DFT code, r²SCAN single point with Bader charges (10 atoms, 676 k-points): 29 s on 4 vCPUs (AMD EPYC)."]}}